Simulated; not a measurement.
{"formula": "Fr2EuP2O7", "space_group": "C2/c", "property": "effective masses", "method": {"name": "r²SCAN without spin–orbit coupling or phonons, as the bare bands' conductivity masses, averaged over each edge's carriers at 300 K", "program": "The DFT code and BoltzTraP2 26.3.1"}, "notes": ["A carrier's mass is the harmonic mean over directions.", "The distance to the next band is the least at one k-point, among the states within 0.1 eV of the edge.", "A density-of-states mass is that of one band with both spins which would hold as many carriers.", "The moments are held in their order, which a real crystal may have lost at 300 K. Another order, even of nearly the same energy, can halve or double a heavy mass.", "Values are capped at 50 mₑ. A heavier mass is only rough, and the interpolation's noise can make it far too light.", "r²SCAN puts europium's filled 4f states too high, so the holes here may be theirs where a real crystal's aren't.", "Coordinates of k are in the reciprocal axes of the conventional cell.", "The remaining notes are on the crystal's structure and ground state.", "Nearly all the compounds of Fr from which the hull is built are copies of like elements' compounds, so a missing competing phase is likelier than usual.", "r²SCAN can make the volume of a compound of divalent Eu 5% too small.", "r²SCAN puts europium's filled 4f states too high, so the real gap may be much wider than r²SCAN's.", "The ground state's two gaps alone don't show whether spin–orbit coupling has inverted the bands.", "With spin–orbit coupling a gap in r²SCAN is usually too narrow, unless the bands are inverted, so it needn't be nearer the real one than the gap without.", "r²SCAN can choose the wrong magnetic order, or give one to a crystal that really has none."], "caution": "Some of these results are doubtful; see the notes after them.", "structure": {"cell": {"a": 10.71, "b": 6.169, "c": 13.505, "beta": 106.21}, "sites": [["Fr", "8f", 0.1415, 0.23, 0.6665], ["Eu", "4c", 0.25, 0.25, 0], ["P", "8f", 0.0381, 0.2646, 0.3691], ["O", "4e", 0, 0.1796, 0.25], ["O", "8f", 0.091, 0.2832, 0.1046], ["O", "8f", 0.1084, 0.4806, 0.374], ["O", "8f", 0.1235, 0.0806, 0.4252]], "relaxed_in": "r²SCAN", "starting_structure": "a guess, made by putting other elements into another crystal's structure, with its cell estimated from like compounds, by learned potentials and a fit to DFT's volumes"}, "values": {"electron_mass_mₑ": 0.41, "electron_masses_by_direction_mₑ": {"at 11° from the normal to the ab plane": 0.37, "at 11° from a": 0.43, "along b": 0.45}, "electron_density_of_states_mass_mₑ": 0.26, "effective_density_of_conduction_states_at_300_K_per_cm3": 3.3e+18, "conduction_bottom_at": "Γ", "distance_to_the_next_conduction_band_of_its_spin_eV": 0.94, "distance_to_the_conduction_bottom_of_the_other_spin_eV": 0.16, "hole_mass_mₑ": "over 50", "hole_masses_by_direction_mₑ": {"at 2° from a": "over 50", "along b": "over 50", "at 2° from the normal to the ab plane": "over 50"}, "hole_density_of_states_mass_mₑ": 33, "effective_density_of_valence_states_at_300_K_per_cm3": 4.7e+21, "valence_top_at": "zone-boundary point k = (1, 0, 0)", "distance_to_the_next_valence_band_of_its_spin_eV": 0.0, "distance_to_the_valence_top_of_the_other_spin_eV": "over 3"}, "ground_state": {"method": "r²SCAN", "program": "dft", "energy_above_hull_meV_per_atom": 0, "magnetic_order": "ferromagnetic", "kind_of_order_is_decided_in_this_method": false}, "notes_on_the_results": {"notes": ["Spin–orbit coupling, which is left out, takes much of r²SCAN's gap, so the real masses may be far from these, and even several times lighter.", "The valence band comes within 0.02 eV of its top at Γ too.", "Holes, whose edge lies at the zone-boundary point k = (1, 0, 0): 260 mₑ at 2° from a, 580 along b and 1200 at 2° from the normal to the ab plane, with a harmonic mean of 470. Their band comes within 0.02 eV of that edge at Γ, where the gap counts as direct. Their density-of-states mass, that of one band with both spins which would hold as many carriers as all their valleys do, is 32.7 mₑ. At the edge's own wavevector, the next band of its spin lies 0.01 eV lower. Among the states within 0.1 eV of the edge, that vertical distance falls to zero. The other spin's edge lies about 4.71 eV lower.", "The gap of these bands, 0.53 eV, is well under HSE06's, 2.60, so their edges may be other states than the real ones, or have other shapes.", "A check of the slopes at some points suggests that the interpolation makes the holes about 13% too heavy.", "The remaining notes are on the crystal's structure and ground state.", "Going by its formulas, the lowest mixture of competing phases holds more trivalent Eu than the crystal does. r²SCAN binds that ion too weakly, and so puts the crystal too low against that mixture.", "The magnetic order is undecided, since the lowest states are too close to rank with confidence.", "The gap depends on the order: in r²SCAN and on the same k-points, another state, with opposed spins and no net moment, has a gap that is 0.07 eV wider."], "on_the_method": {"known_error": "We have no test on magnets or on bands as narrow as its holes', whose masses depend strongly on the functional, and whose real carriers often hop as small polarons."}}, "run_times": {"this_property": ["r²SCAN single point with band energies, 6 runs (24 atoms, 120 k-points, spin-polarised): from 1.7 min (bands at 5 k-points) to 4.6 min (bands at 320 k-points) on 16 vCPUs (Intel Xeon), summing to 20 min.", "BoltzTraP2, band interpolation and Boltzmann transport (24 atoms, 16 bands, 247 irreducible k-points): 35 s on 4 vCPUs (AMD EPYC).", "Together these used 5.4 vCPU-hours."]}}